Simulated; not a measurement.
{"material": "amorphous Mg₀.₉Sm₀.₁O₁.₀₅ on Si₃Ge", "family": "amorphous insulators on silicon, germanium and other cubic channels", "design": {"channel": "Si3Ge", "host": "Mg", "guest": "Sm", "share": 0.1, "nitrogen": 0}, "what": "one cell of amorphous Mg₀.₉Sm₀.₁O₁.₀₅", "formula": "Mg55Sm6O64", "method": "Quenched from the melt with the learned potential PET-MAD, which also gave the vibrations, and relaxed with its cell in r²SCAN (our DFT code). The gap with vibrations is from one snapshot, so its difference from the gap at rest is noisy. A gap is at Γ. It passes over one filled level for every 20 anions, and up to as many empty ones that are spread over fewer than ten atoms. The optical permittivity is from r²SCAN in VASP.", "check_against_measurements": {"summary": "This method failed its check, against internal photoemission from one group on 12 channels and photoemission from seven groups on silicon. Between channels, a change in the insulator's conduction edge over the channel's valence edge was 0.68 eV off (root mean square), where 0.5 was allowed and predicting no change gives 0.70. A change of insulator was 0.69 eV off for electrons, against 0.64, and 0.87 for holes, against 0.92. Without silica, both were about twice as far off as predicting no change. Against internal photoemission, the conduction edges of insulators other than silica lay 0.5 eV too low on silicon, on average, and 0.5 eV too high on germanium. Barriers for holes were 0.7 eV too high on average, and Al₂O₃'s and HfO₂'s on silicon 0.9 to 2.3 eV too high. Nine of the alloy channels weren't compared, SiGe among them. The channel's gap, which the barrier for electrons subtracts, is unchecked, as are the density, the permittivity and the bonds.", "properties": {}}, "known_limit": "Where our DFT code holds a lanthanide's 4f shell in the core, it uses pslibrary's PAW files with an added f projector. That projector was set by agreement with VASP, so a repeat in VASP isn't wholly independent.", "caveats": ["The learned potential treated Sm as Y. DFT has Sm with its 4f shell in the core, so the edges leave out any 4f levels.", "By our own rule, a cell is partly crystallised if its cations' strongest Bragg peak is over half a perfect crystal's. Glassy ones have 0.15 to 0.4 of it, and some lie between.", "The hybrid's gaps of these glasses can miss those of real films by about 2 eV either way. Silica's is 9.9 eV against a measured 8.9 (Afanas'ev and Stesmans, 2000)."], "quench_ps": 14.1, "partly_crystallised": true, "density_g_cm3": 3.954, "optical_permittivity_zz": 3.112, "gap_ev": {"r2scan": 3.319, "hse06": 4.299, "dielectric_dependent_pbe0": 5.683, "dielectric_dependent_pbe0_with_vibrations": 5.546}, "cations": {"Mg": {"anions_around": 5.582, "median_bond_angstrom": 2.106}, "Sm": {"anions_around": 6.167, "median_bond_angstrom": 2.29}}, "largest_force_left_ev_angstrom": 0.017, "structure_from_learned_potential": {"lattice_angstrom": [[11.14, 0.0, 0.0], [0.0, 11.14, 0.0], [0.0, 0.0, 11.14]], "sites_fractional": [["Mg", 0.3329, 0.6048, 0.6073], ["O", 0.5047, 0.4326, 0.7796], ["O", 0.029, 0.6646, 0.6892], ["O", 0.855, 0.7492, 0.8825], ["Mg", 0.2559, 0.6641, 0.0712], ["Mg", 0.2272, 0.1777, 0.5511], ["O", 0.4245, 0.7138, 0.1488], ["Mg", 0.6248, 0.9908, 0.1256], ["Mg", 0.8997, 0.8689, 0.451], ["Mg", 0.7631, 0.2039, 0.5186], ["Mg", 0.5862, 0.2791, 0.723], ["O", 0.4638, 0.7314, 0.4001], ["O", 0.9602, 0.4527, 0.5527], ["O", 0.1826, 0.5964, 0.2393], ["Mg", 0.7009, 0.7208, 0.7687], ["Mg", 0.6734, 0.4744, 0.88], ["Mg", 0.0776, 0.7563, 0.2581], ["O", 0.8698, 0.9863, 0.7689], ["Mg", 0.3255, 0.8637, 0.2241], ["Mg", 0.7774, 0.9053, 0.9301], ["O", 0.6086, 0.852, 0.847], ["Mg", 0.8447, 0.8898, 0.1893], ["O", 0.5291, 0.341, 0.0204], ["O", 0.0454, 0.8994, 0.5673], ["O", 0.7399, 0.8229, 0.3468], ["Mg", 0.7327, 0.9594, 0.6404], ["O", 0.5753, 0.1419, 0.3975], ["Mg", 0.8178, 0.1541, 0.7929], ["O", 0.7592, 0.0512, 0.2263], ["O", 0.8417, 0.2542, 0.3679], ["Mg", 0.6658, 0.2474, 0.9915], ["O", 0.6415, 0.1048, 0.7119], ["O", 0.7631, 0.5482, 0.7277], ["Mg", 0.1213, 0.7414, 0.5335], ["O", 0.2314, 0.3056, 0.8795], ["O", 0.1132, 0.8663, 0.8306], ["O", 0.1004, 0.6352, 0.9443], ["O", 0.2433, 0.0251, 0.2628], ["O", 0.7936, 0.7935, 0.6229], ["Mg", 0.1833, 0.7014, 0.7989], ["Mg", 0.1494, 0.9702, 0.4096], ["O", 0.3541, 0.7509, 0.9051], ["O", 0.2657, 0.2741, 0.1455], ["Mg", 0.9354, 0.5894, 0.8546], ["Mg", 0.153, 0.4659, 0.9198], ["Mg", 0.0098, 0.7817, 0.0036], ["Mg", 0.5711, 0.7631, 0.2511], ["Mg", 0.9814, 0.066, 0.6035], ["Mg", 0.1044, 0.9962, 0.148], ["Mg", 0.5601, 0.0183, 0.8475], ["O", 0.659, 0.3369, 0.5694], ["O", 0.2962, 0.0032, 0.5301], ["Mg", 0.0597, 0.531, 0.3853], ["Mg", 0.4135, 0.5602, 0.8738], ["O", 0.1192, 0.0952, 0.7134], ["O", 0.8972, 0.2229, 0.6414], ["Mg", 0.6155, 0.7541, 0.5008], ["O", 0.8216, 0.5114, 0.9756], ["O", 0.7915, 0.2718, 0.106], ["Mg", 0.1069, 0.4934, 0.6486], ["Mg", 0.0367, 0.0281, 0.8743], ["O", 0.6723, 0.6091, 0.2088], ["O", 0.0573, 0.3885, 0.0585], ["O", 0.9265, 0.9519, 0.0321], ["O", 0.5869, 0.3749, 0.2812], ["Mg", 0.3636, 0.8425, 0.4892], ["Mg", 0.9072, 0.3595, 0.9516], ["O", 0.168, 0.3268, 0.6229], ["Mg", 0.1819, 0.2051, 0.2899], ["Mg", 0.9278, 0.0976, 0.3351], ["O", 0.3239, 0.5, 0.0284], ["O", 0.2858, 0.7768, 0.643], ["O", 0.9587, 0.1891, 0.9131], ["Sm", 0.8684, 0.6185, 0.5607], ["Mg", 0.9536, 0.8282, 0.7307], ["O", 0.6797, 0.8291, 0.0839], ["Mg", 0.4394, 0.8115, 0.7567], ["O", 0.4254, 0.4953, 0.5066], ["Mg", 0.306, 0.6358, 0.3653], ["Mg", 0.2067, 0.9457, 0.6839], ["O", 0.0205, 0.1586, 0.1839], ["Mg", 0.3205, 0.3589, 0.7266], ["Mg", 0.6949, 0.2244, 0.2658], ["Sm", 0.5206, 0.505, 0.1292], ["O", 0.8811, 0.5084, 0.3156], ["Mg", 0.7078, 0.4844, 0.3392], ["O", 0.265, 0.5366, 0.7586], ["Mg", 0.3574, 0.3184, 0.006], ["Mg", 0.7697, 0.6597, 0.0553], ["O", 0.9174, 0.7296, 0.1529], ["Mg", 0.2475, 0.9046, 0.9473], ["O", 0.6966, 0.598, 0.4702], ["Mg", 0.6672, 0.9862, 0.3839], ["O", 0.9775, 0.7042, 0.4148], ["O", 0.494, 0.95, 0.2351], ["O", 0.9946, 0.9293, 0.2998], ["O", 0.2251, 0.8042, 0.3773], ["Mg", 0.4046, 0.0878, 0.3074], ["Sm", 0.4699, 0.0643, 0.6017], ["O", 0.4233, 0.246, 0.6366], ["Mg", 0.0858, 0.2583, 0.7697], ["O", 0.4004, 0.9843, 0.7734], ["O", 0.5773, 0.6014, 0.9577], ["O", 0.6698, 0.0723, 0.9739], ["O", 0.8203, 0.029, 0.4932], ["Mg", 0.1914, 0.4314, 0.1762], ["O", 0.7358, 0.3093, 0.8361], ["O", 0.3236, 0.2159, 0.3998], ["O", 0.1773, 0.8265, 0.1076], ["Mg", 0.8801, 0.1192, 0.0732], ["O", 0.1702, 0.0528, 0.9923], ["O", 0.5796, 0.9208, 0.5349], ["Mg", 0.5248, 0.7637, 0.9963], ["Sm", 0.9352, 0.3554, 0.2155], ["Mg", 0.8548, 0.3867, 0.6932], ["O", 0.5339, 0.6926, 0.6692], ["O", 0.0015, 0.4245, 0.8041], ["Mg", 0.1334, 0.2203, 0.0292], ["Sm", 0.476, 0.3196, 0.4416], ["Mg", 0.8288, 0.6725, 0.2944], ["Mg", 0.0179, 0.3008, 0.4909], ["O", 0.1907, 0.5827, 0.5018], ["Sm", 0.5874, 0.5158, 0.6147], ["O", 0.0979, 0.3658, 0.3297], ["O", 0.0739, 0.1343, 0.4502]]}, "structure_after_r2scan": {"lattice_angstrom": [[10.581, -0.322, 0.43], [-0.322, 11.856, 0.107], [0.43, 0.107, 10.952]], "sites_fractional": [["Mg", 0.3523, 0.621, 0.5769], ["O", 0.491, 0.4196, 0.8014], ["O", 0.0299, 0.672, 0.6872], ["O", 0.8508, 0.7422, 0.8913], ["Mg", 0.2467, 0.6709, 0.0542], ["Mg", 0.2187, 0.1733, 0.5479], ["O", 0.4143, 0.7261, 0.1616], ["Mg", 0.6135, 0.9891, 0.1478], ["Mg", 0.8927, 0.8669, 0.4597], ["Mg", 0.7592, 0.189, 0.5338], ["Mg", 0.5838, 0.2729, 0.742], ["O", 0.4589, 0.7088, 0.4226], ["O", 0.9683, 0.4457, 0.5422], ["O", 0.1782, 0.5976, 0.2232], ["Mg", 0.6928, 0.7038, 0.7897], ["Mg", 0.6688, 0.4635, 0.8992], ["Mg", 0.0724, 0.7682, 0.2508], ["O", 0.8676, 0.9827, 0.7746], ["Mg", 0.3231, 0.8778, 0.2107], ["Mg", 0.7801, 0.8921, 0.9342], ["O", 0.6168, 0.8607, 0.8393], ["Mg", 0.8411, 0.8918, 0.1923], ["O", 0.5472, 0.3712, 0.0227], ["O", 0.0468, 0.8995, 0.5661], ["O", 0.7313, 0.8226, 0.3563], ["Mg", 0.7207, 0.9394, 0.6674], ["O", 0.5804, 0.134, 0.4244], ["Mg", 0.8158, 0.1498, 0.7983], ["O", 0.7588, 0.0463, 0.2368], ["O", 0.8499, 0.2408, 0.3768], ["Mg", 0.648, 0.2449, 0.0124], ["O", 0.6426, 0.1026, 0.728], ["O", 0.7665, 0.5433, 0.7443], ["Mg", 0.1291, 0.747, 0.5238], ["O", 0.2305, 0.3168, 0.8612], ["O", 0.1075, 0.8658, 0.8294], ["O", 0.0961, 0.6363, 0.9391], ["O", 0.254, 0.0297, 0.2465], ["O", 0.7872, 0.7857, 0.6277], ["Mg", 0.1862, 0.7037, 0.786], ["Mg", 0.1469, 0.9728, 0.4012], ["O", 0.357, 0.747, 0.9006], ["O", 0.2823, 0.2945, 0.1201], ["Mg", 0.9331, 0.5828, 0.8513], ["Mg", 0.1519, 0.4714, 0.9014], ["Mg", 0.0157, 0.7841, 0.992], ["Mg", 0.5717, 0.763, 0.26], ["Mg", 0.9755, 0.06, 0.6045], ["Mg", 0.11, 0.0044, 0.1396], ["Mg", 0.547, 0.0118, 0.8677], ["O", 0.682, 0.3335, 0.591], ["O", 0.3047, 0.0041, 0.5087], ["Mg", 0.0733, 0.5238, 0.3718], ["Mg", 0.4167, 0.5826, 0.8517], ["O", 0.1279, 0.0925, 0.702], ["O", 0.9054, 0.2163, 0.6441], ["Mg", 0.6227, 0.7474, 0.5152], ["O", 0.8206, 0.5012, 0.9918], ["O", 0.7889, 0.2537, 0.1098], ["Mg", 0.1202, 0.4858, 0.6336], ["Mg", 0.0369, 0.0296, 0.8715], ["O", 0.6654, 0.6178, 0.2143], ["O", 0.0576, 0.3853, 0.0461], ["O", 0.9208, 0.9592, 0.0295], ["O", 0.61, 0.3685, 0.2852], ["Mg", 0.3855, 0.8527, 0.4708], ["Mg", 0.9018, 0.3527, 0.9477], ["O", 0.1715, 0.324, 0.606], ["Mg", 0.1943, 0.2133, 0.2678], ["Mg", 0.931, 0.0949, 0.3351], ["O", 0.3229, 0.5144, 0.0121], ["O", 0.2886, 0.7854, 0.6323], ["O", 0.9604, 0.1864, 0.9075], ["Sm", 0.881, 0.6086, 0.5601], ["Mg", 0.9499, 0.8233, 0.7293], ["O", 0.6647, 0.842, 0.0914], ["Mg", 0.4464, 0.815, 0.741], ["O", 0.4152, 0.4679, 0.5426], ["Mg", 0.3032, 0.6649, 0.3315], ["Mg", 0.1973, 0.9396, 0.6708], ["O", 0.0325, 0.158, 0.1771], ["Mg", 0.326, 0.3738, 0.7023], ["Mg", 0.7005, 0.2108, 0.2805], ["Sm", 0.5065, 0.5119, 0.1348], ["O", 0.8873, 0.5223, 0.316], ["Mg", 0.7045, 0.4976, 0.3344], ["O", 0.2628, 0.546, 0.7437], ["Mg", 0.3744, 0.3523, 0.9642], ["Mg", 0.7782, 0.6515, 0.0564], ["O", 0.9135, 0.7413, 0.1513], ["Mg", 0.2534, 0.9178, 0.9277], ["O", 0.6964, 0.602, 0.4685], ["Mg", 0.6615, 0.9773, 0.3996], ["O", 0.9758, 0.7212, 0.4106], ["O", 0.4925, 0.9362, 0.2896], ["O", 0.9935, 0.9347, 0.2969], ["O", 0.2287, 0.8147, 0.3644], ["Mg", 0.3964, 0.0725, 0.3428], ["Sm", 0.4659, 0.0653, 0.6192], ["O", 0.4255, 0.2408, 0.6489], ["Mg", 0.0853, 0.2546, 0.7608], ["O", 0.3875, 0.9689, 0.7926], ["O", 0.5884, 0.6166, 0.9524], ["O", 0.6014, 0.0848, 0.0078], ["O", 0.8119, 0.0185, 0.5077], ["Mg", 0.1961, 0.4363, 0.152], ["O", 0.7354, 0.3011, 0.8474], ["O", 0.3236, 0.2132, 0.3893], ["O", 0.1794, 0.8359, 0.0953], ["Mg", 0.8874, 0.1195, 0.0782], ["O", 0.1789, 0.0594, 0.9772], ["O", 0.5574, 0.8989, 0.5628], ["Mg", 0.5209, 0.765, 0.9981], ["Sm", 0.9253, 0.3646, 0.2149], ["Mg", 0.8528, 0.3739, 0.688], ["O", 0.5242, 0.671, 0.693], ["O", 0.0001, 0.4256, 0.7948], ["Mg", 0.1475, 0.2243, 0.0137], ["Sm", 0.4768, 0.3145, 0.4482], ["Mg", 0.8263, 0.6801, 0.3047], ["Mg", 0.0204, 0.2953, 0.4825], ["O", 0.1955, 0.5947, 0.4845], ["Sm", 0.5937, 0.5019, 0.6272], ["O", 0.1061, 0.367, 0.3159], ["O", 0.0733, 0.1295, 0.4457]]}, "run_times": ["r²SCAN and HSE06 on the channel's crystal in our DFT code (8 atoms): 120 s on 16 vCPUs (Intel Xeon).", "melt, quench and vibrations of the glass with PET-MAD, 6 runs (125 atoms): 2,139 to 2,365 s each on 4 vCPUs (AMD EPYC).", "r²SCAN relaxation of the glass in our DFT code, 6 runs (125 atoms): 99 to 243 s each on 16 vCPUs (AMD EPYC).", "levels of the glass in our DFT code, once with HSE06 and twice with dielectric-dependent PBE0, 6 runs (125 atoms): 297 to 491 s each on 16 vCPUs (AMD EPYC, Intel Xeon).", "melt and quench of the insulator on the channel with PET-MAD, 10 runs (237 atoms): 718 to 1,491 s each on 16 vCPUs (AMD EPYC, Intel Xeon).", "r²SCAN relaxation of the stack in our DFT code, 10 runs (237 atoms): 140 to 295 s each on 16 vCPUs (AMD EPYC)."]}